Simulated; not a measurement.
{"formula": "MgMn2Te4", "space_group": "Fd-3m", "property": "plasma frequency and Fermi velocity", "method": {"name": "r²SCAN+rVV10", "program": "The DFT code and BoltzTraP2 26.3.1", "known_error": "In our tests on 28 metals, its plasma frequencies missed the measured ones by 13% in the median and were mostly too high, most of all in the magnets Fe and FeSn, at 1.7 and 2.6 times the measured."}, "notes": ["BoltzTraP2 interpolated the bands from 145 irreducible k-points. The sums over the Fermi surface are at 300 K, without spin–orbit coupling. The plasma frequency is Drude's, unscreened. All electrons are taken to have one mean free path λ, which isn't calculated. Correlations that make electrons heavier are left out.", "These are the figures of the magnetic order that is given, and can change much with that order.", "The remaining notes are on the crystal's structure and ground state.", "r²SCAN+rVV10 can give a metal moments that are too large, or that the real one lacks, and can choose the wrong order."], "caution": "The crystal's structure or ground state is in some doubt; see the notes after the results.", "values": {"plasma_frequency_eV": 2.0, "rms_fermi_velocity_1e5_m_per_s": 3.18, "resistivity_times_mean_free_path_1e-16_ohm_m2": 41.6, "spin_polarisation_of_current_percent": 100}, "structure": {"origin_choice": 2, "cell": {"a": 11.702}, "sites": [["Mg", "8a", 0.125, 0.125, 0.125], ["Mn", "16d", 0.5, 0.5, 0.5], ["Te", "32e", 0.2607, 0.2607, 0.2607]], "relaxed_in": "r²SCAN+rVV10", "starting_structure": "a calculated one from the Open Quantum Materials Database"}, "ground_state": {"method": "r²SCAN+rVV10", "program": "dft", "energy_above_hull_meV_per_atom": 67, "magnetic_order": "ferromagnetic"}, "notes_on_the_results": {"notes": ["The mean plasma frequency is 2.00 eV for the majority spin and 0.00 eV for the minority spin, which add in squares. In these sums the two spins have 0.43 and 0.00 states per eV and atom. With one relaxation time, the current's spin polarisation is 100%, in favour of the majority spin.", "The remaining notes are on the crystal's structure and ground state.", "The Mn ions lie on a symmetry axis and, by a rough count from the net moment, may have their d level partly filled, and no run started from a Jahn–Teller distortion that alternates from ion to ion. So r²SCAN+rVV10 could have missed a gap that needs such a distortion, or an order of the orbitals or charges."]}, "run_times": {"this_property": ["r²SCAN+rVV10 single point with band energies, 7 runs (14 atoms, 6×6×6 k-mesh, spin-polarised): from 12 s (bands at 16 k-points) to 76 s (bands at 320 k-points) on 16 vCPUs (AMD EPYC), summing to 4.8 min.", "BoltzTraP2, band interpolation and Boltzmann transport, 4 runs (14 atoms, 14 bands): from 4 s (16 irreducible k-points) to 5 s (145 irreducible k-points) on 4 vCPUs (AMD EPYC), summing to 17 s.", "Together these used 78 vCPU-minutes."]}}